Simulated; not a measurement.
{"series": "SiH3Cl* → SiH2Cl* + H* on NbSi₂(10-12)", "what_changes": "the layer that covers the face", "about": "These values are gathered from the members' own records, and the series may have further members that aren't given here. A pair of members is compared in the methods that have both. The methods disagree on it if two put it in opposite orders, each by more than any stated margin, and it's otherwise too close to tell if one is within that margin. Signs are counted likewise. A percentage is null where the mean size is within the margin. Agreement between methods doesn't show that they're right.", "quantities": [{"quantity": "the top above the free molecule, in eV", "methods_and_checks": ["Plane-wave PAW DFT. rev-vdW-DF2 made the structures and vibrations, from starts that learned potentials proposed, and r²SCAN+rVV10, optB88-vdW and RPBE are single points on those structures. optB88-vdW is close kin to rev-vdW-DF2, so their agreement shows little. RPBE has no dispersion, so it binds large fragments too weakly, to the slab and to each other. A star marks what is adsorbed. Energies are electronic, with no zero-point energy unless they say so. PET-MAD ran with D3 dispersion. A covered cell keeps its whole layer, and no barrier to getting through that is counted. Against 15 barriers of small molecules on Ru, Rh, Ir and NiAl, derived from measurements (three are those of functionals that match molecular beams, one of them RPBE), the mean absolute error was 0.41 eV (46% of the mean size) in rev-vdW-DF2, 0.50 (55%) in r²SCAN+rVV10, 0.35 (39%) in optB88-vdW and 0.16 (18%) in RPBE. On average rev-vdW-DF2 put the 7 from the gas 0.56 eV (77%) too low, the 5 splittings on the surface 0.29 eV (31%) too low and the 3 recombinations 0.28 eV (22%) too high. In rev-vdW-DF2, 29 differences between them of over 0.2 eV (0.87 on average) were 58% off, and 86% had the right sign. So rev-vdW-DF2 missed our pass mark (0.2 eV and 25%, with differences under 50% off and 85% right in sign). RPBE met it. Trends between faces are barely tested. No measured case had a halogen, a precursor or a large ligand, or was on Mo or a silicide. That check is of clean faces. Among spectators only two values were checked, water's binding among O on Ru and CO's barrier to burning among O on Rh (with 0.44 of a layer, against the measured 0.5), and the mean absolute error was 0.18 eV (20% of the mean size) in rev-vdW-DF2, 0.33 (37%) in r²SCAN+rVV10, 0.18 (21%) in optB88-vdW and 0.27 (30%) in RPBE. These are too few for a pass."], "members": [{"member": "none", "rev-vdW-DF2": -0.98, "r²SCAN+rVV10": -1.01, "optB88-vdW": -0.81}, {"member": "N(CH3)2*, 6 in the cell, or 3.9 a nm²", "note": "Its own record lists doubts. ", "r²SCAN+rVV10": -0.16, "optB88-vdW": -0.08, "RPBE": 0.92}, {"member": "I*, 8 in the cell, or 5.2 a nm²", "note": "Its own record lists doubts. ", "rev-vdW-DF2": -0.32, "r²SCAN+rVV10": -0.31, "optB88-vdW": -0.26, "RPBE": 0.54}, {"member": "Br*, 10 in the cell, or 6.5 a nm²", "note": "Its own record lists doubts. ", "rev-vdW-DF2": 0.42, "r²SCAN+rVV10": 0.57, "optB88-vdW": 0.58, "RPBE": 1.59}, {"member": "CH3*, 12 in the cell, or 7.8 a nm²", "note": "Its own record lists doubts. ", "rev-vdW-DF2": -0.28, "r²SCAN+rVV10": -0.38, "optB88-vdW": -0.1, "RPBE": 0.7}, {"member": "CH3O*, 12 in the cell, or 7.8 a nm²", "note": "On the lowest proposed path DFT found no saddle, and its start relaxed straight to the products. Its own record lists doubts. ", "rev-vdW-DF2": 0.57, "r²SCAN+rVV10": 0.64, "optB88-vdW": 0.63, "RPBE": 1.94}, {"member": "Cl*, 14 in the cell, or 9.1 a nm²", "note": "On the lowest proposed path DFT found no saddle, and its start relaxed straight to the products. Its own record lists doubts. ", "r²SCAN+rVV10": 0.2, "optB88-vdW": 0.42, "RPBE": 1.17}, {"member": "Si*, 21 in the cell, or 13.7 a nm²", "note": "Its own record lists doubts. ", "rev-vdW-DF2": 0.11, "r²SCAN+rVV10": 0.1, "RPBE": 0.81}, {"member": "F*, 25 in the cell, or 16.3 a nm²", "note": "On the lowest proposed path DFT couldn't converge this step's saddle, so the barrier is only an estimate, which may be too high or too low. Its own record lists doubts. ", "rev-vdW-DF2": 0.98, "r²SCAN+rVV10": 0.89, "optB88-vdW": 0.91, "RPBE": 2.07}]}]}